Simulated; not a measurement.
{"formula": "Hf2NiSi2", "space_group": "P4/mbm", "property": "relaxed structure and formation energy", "method": {"name": "r²SCAN", "program": "dft", "known_error": "On alloys and other crystals with few anions or none in our tests, it missed measured formation enthalpies by 0.05 eV per atom and volumes by 1.5% on average. Its competing phases and elements may have used any of our builds. Put on one zero, their energies agreed within 0.13 meV per atom in nine of ten, but about one magnetic run in fifty ended in another state."}, "notes": ["A learned potential took the relaxation's first steps, and DFT finished it. No distortion of lower symmetry was looked for, except any that an order of spins or orbitals brings, so the crystal may be unstable against one.", "The values with spin–orbit coupling rest on a further run, with no atom moved. All the others leave it out.", "The hull is built from a list of measured and predicted phases of these elements, in the same method. Most of those were relaxed by a learned potential and then loosely by DFT, which in a few left the potential's cell as it was.", "In our tests the cohesive energies of 22 transition metals missed by 0.4 eV per atom on average, and a compound carries its elements' errors in proportion.", "The states at the Fermi level are averaged over about 0.1 eV.", "The formation energy is relative to hcp Hf, ferromagnetic fcc Ni and diamond Si."], "structure": {"cell": {"a": 6.181, "c": 4.062}, "sites": [["Hf", "4g", 0.1722, 0.6722, 0], ["Ni", "2b", 0, 0, 0.5], ["Si", "4h", 0.3654, 0.8654, 0.5]], "relaxed_in": "r²SCAN", "before_relaxation": {"source": "a calculated one from the Alexandria database", "space_group": "P4/mbm", "cell": {"a": 6.229, "c": 4.073}, "sites": [["Hf", "4g", 0.1723, 0.6723, 0], ["Ni", "2b", 0, 0, 0.5], ["Si", "4h", 0.3657, 0.8657, 0.5]]}}, "values": {"formation_energy_eV_per_atom": -0.784, "energy_above_hull_meV_per_atom": 115, "cohesive_energy_eV_per_atom": 6.13, "band_gap_eV": 0.0, "states_at_fermi_level_per_eV_per_atom": 0.36, "unenhanced_sommerfeld_coefficient_mJ_per_K2_per_mol_of_atoms": 0.85, "density_g_per_cm3": 10.1, "volume_Å3_per_atom": 15.52, "magnetic_order": "none", "formation_energy_with_spin_orbit_eV_per_atom": -0.785, "band_gap_with_spin_orbit_eV": 0.0, "states_at_fermi_level_with_spin_orbit_per_eV_per_atom": 0.36, "dimensions_of_bonding": 3, "is_polar": false, "nearest_neighbours_Å": {"Si–Si": 2.35, "Ni–Si": 2.41, "Hf–Si": 2.64}, "neighbours": {"Hf": "6 Si (2 at 2.64 and 4 at 2.79 Å), 5 Hf (1 at 3.01 and 4 at 3.24 Å) and 4 Ni at 3.06 Å", "Ni": "4 Si at 2.41 Å and 8 Hf at 3.06 Å [cuboctahedron]", "Si": "1 Si at 2.35 Å, 2 Ni at 2.41 Å and 6 Hf (2 at 2.64 and 4 at 2.79 Å)"}, "lowest_mixture_of_other_formulas": [{"formula": "Hf3Ni2Si3", "space_group": "Cmcm", "share_of_atoms": 0.533, "formation_energy_eV_per_atom": -0.904, "structure_is_from": "the Materials Project"}, {"formula": "Hf3NiSi3", "space_group": "C2/m", "share_of_atoms": 0.467, "formation_energy_eV_per_atom": -0.889, "structure_is_from": "Alexandria"}], "energy_above_that_mixture_meV_per_atom": 113}, "notes_on_the_results": {"notes": ["The crystal lies 115 meV per atom above another structure of this formula, one from Alexandria in space group C2/m. That structure has a formation energy of −0.899 eV per atom and 15.5 Å³ per atom, and is listed with 10 atoms in its primitive cell. On its own mesh of k-points, that structure's gap is zero in r²SCAN.", "No lower state came from starting with parallel or opposed spins."]}, "run_times": {"relaxation_and_ground_state": ["The learned potential PET-OMat, first guess at the structure, which DFT may not use (10 atoms): 7 s on 4 vCPUs (AMD EPYC).", "r²SCAN single point, 9 runs: from 12 s (10 atoms, 192 k-points, light settings) to 42 s (20 atoms, 96 k-points, spin-polarised, light settings) on 4 vCPUs (Intel Xeon), summing to 3.6 min.", "r²SCAN single point, 2 runs (20 atoms, 96 k-points, spin-polarised, light settings): 15 to 31 s each on 16 vCPUs.", "r²SCAN relaxation (10 atoms, 250 k-points, 5 steps): 39 s on 4 vCPUs (Intel Xeon).", "r²SCAN relaxation (10 atoms, 588 k-points, 4 steps): 9 s on 16 vCPUs (Intel Xeon).", "r²SCAN single point with band energies (10 atoms, 300 k-points, bands at 153 k-points): 15 s on 16 vCPUs (Intel Xeon).", "r²SCAN single point with density of states (10 atoms, 175 k-points, 1,400-point k-mesh for the density of states): 14 s on 4 vCPUs (Intel Xeon).", "r²SCAN+SOC single point with density of states (10 atoms, 175 k-points, 1,400-point k-mesh for the density of states): 42 s on 16 vCPUs (Intel Xeon).", "Together these used 48 vCPU-minutes."]}}